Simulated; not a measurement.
{"formula": "CrFe4Pd", "space_group": "F-43m", "property": "electric field gradients and quadrupole couplings", "method": {"name": "r²SCAN", "program": "dft", "known_error": "In our tests on 74 crystals, none a known magnet or with a U, 83 quadrupole couplings lay typically 10% from the measured ones, but small ones can be far off, and in four salts with nearly degenerate d orbitals Fe's Mössbauer splittings were mostly 1.6 to 3 times too large."}, "notes": ["The gradients are for atoms at rest. Vzz is the tensor's principal value of largest size.", "The gradients are those of the magnetic state, whose order, uneven filling of the orbitals or slight distortion can give a site a gradient or an asymmetry that the structure's symmetry forbids. Where it makes a site's atoms differ, the largest is given.", "The remaining notes are on the crystal's structure and ground state.", "r²SCAN puts the magnetic metals Cr, Fe and Co too low in energy beside many of their compounds, so one that has been made can seem unstable, most of all where that element is among its competing phases.", "r²SCAN can give a metal moments that are too large, or that the real one lacks, and can choose the wrong order."], "structure": {"cell": {"a": 6.781}, "sites": [["Cr", "4a", 0, 0, 0], ["Fe", "16e", 0.6251, 0.6251, 0.6251], ["Pd", "4c", 0.25, 0.25, 0.25]], "relaxed_in": "r²SCAN", "starting_structure": "a calculated one from the Alexandria database"}, "values": {"sites": {"Cr": {"Vzz_1e21_V_per_m2": 0.0}, "Fe": {"Vzz_1e21_V_per_m2": -9.99, "asymmetry": 0.0, "Vzz_axis": "along ⟨111⟩"}, "Pd": {"Vzz_1e21_V_per_m2": 0.0}}}, "ground_state": {"method": "r²SCAN", "program": "dft", "energy_above_hull_meV_per_atom": 87, "magnetic_order": "ferrimagnetic"}, "notes_on_the_results": {"notes": ["Among the atoms of Fe, Vzz lies along 4 different directions.", "By Löwdin's projections, Fe's d orbitals hold 6.75 electrons, and dxy + dx²−y² − (dxz + dyz)/2 − dz² is −0.27, with z along the axis of Vzz. These counts move charge from anions to cations, so they compare only between sites with like neighbours, and to about 0.03 electron. A positive imbalance makes Vzz more positive, but uneven p orbitals, which aren't counted, often outweigh it."]}, "run_times": {"this_property": ["r²SCAN single point with electric field gradients (6 atoms, 17×17×17 k-mesh, spin-polarised): 37 s on 16 vCPUs (AMD EPYC).", "r²SCAN single point with electric field gradients (6 atoms, 13×13×13 k-mesh, spin-polarised): 62 s on 4 vCPUs (AMD EPYC).", "r²SCAN single point (6 atoms, 11×11×11 k-mesh, spin-polarised): 48 s on 4 vCPUs (Intel Xeon).", "Together these used 17 vCPU-minutes."]}}